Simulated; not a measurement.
{"formula": "RbNaZn2P2", "space_group": "P-3m1", "property": "point defect", "of": {"defect": "Na vacancy"}, "method": {"name": "r²SCAN supercell at one k-point, searched from several starting structures in PBEsol, corrected for its size, and set against HSE06's band edges", "program": "VASP 6.6.1, with our DFT code for the band edges and the permittivity, and pydefect 0.10.1 for the correction"}, "notes": ["Charges from +1 to −1 were calculated, in a supercell of 54 atoms whose images lie 11.9 Å apart. There, at one mean-value k-point, away from Γ, VASP relaxed five defect structures with PBEsol, and then, with r²SCAN, the best at each charge that the defect held. A relaxation stops, often at its first step in the second functional, once it is predicted to gain under 4 meV more in the first or 8 meV in the second, and that gain is counted. One that runs out of steps may have up to 50 meV left. The size correction (after Kumagai and Oba) uses a static permittivity of 8.8 to 13.1 by axis.", "The remaining notes are on the crystal's structure and ground state.", "The gap in r²SCAN is typically 20 to 30% too narrow, by our tests."], "values": {"host_band_gap_eV": 1.61, "stable_charges": [0, -1], "transition_levels": [{"charges": "0/-1", "above_valence_band_eV": 0.04, "below_conduction_band_eV": 1.57, "kind": "shallow acceptor"}], "formation_energy_with_fermi_level_at_valence_band_top_eV": {"0": 1.44, "-1": 1.48}, "formation_energy_with_fermi_level_in_mid_gap_eV": 0.67, "growth_for_these_energies": {"favours_the_defect": "most", "chemical_potentials_from_elements_at_0_K_eV": {"Na": -1.01}, "in_equilibrium_with": ["solid RbZnP (structure by analogy)", "solid ZnP₂ from the Materials Project", "solid RbZn₄P₃ from the Materials Project"]}, "opposite_growth": {"chemical_potentials_from_elements_at_0_K_eV": {"Na": -0.2}, "in_equilibrium_with": ["solid RbZnP (structure by analogy)", "solid NaZn₁₃ from the Materials Project", "solid Na₁₁Zn₂P₅ (structure by analogy)"], "adds_to_formation_energy_eV": 0.81}}, "structure": {"cell": {"a": 4.046, "c": 9.678}, "sites": [["Rb", "1a", 0, 0, 0], ["Na", "1b", 0, 0, 0.5], ["Zn", "2d", "1/3", "2/3", 0.2854], ["P", "2d", "1/3", "2/3", 0.7206]], "relaxed_in": "r²SCAN", "starting_structure": "a calculated one from the Open Quantum Materials Database"}, "ground_state": {"method": "r²SCAN", "program": "our DFT code", "energy_above_hull_meV_per_atom": 0, "magnetic_order": "none"}, "notes_on_the_results": {"notes": ["Aligned by the mean electrostatic potential, HSE06's valence-band top lies 0.30 eV below r²SCAN's, and its conduction-band bottom level with r²SCAN's, whose gap is 1.31 eV with the supercell's settings. Unless it is said below, a deep level stays put while those edges move, so its depth changes by that edge's shift.", "The level (0/−1) is shallow: no deeper state of its hole was found by a search that began in PBEsol, and a hydrogen-like model with a calculated band mass of 0.43 free-electron masses binds it by roughly 0.045 eV.", "At a charge of −1, its 6 nearest Zn (at first 3.13 Å away) move about 0.05 Å inwards, and its 6 nearest P (at first 3.16 Å away) move about 0.05 Å outwards.", "With the Fermi level less than 0.13 eV below the conduction-band bottom its energy is below zero, so it would form until it had pushed the Fermi level back."], "on_the_method": {"known_error": "This sort of defect wasn't checked systematically, but donors' levels deeper than 0.1 eV were 0.4 eV from measured ones on average, and anion vacancies' 0.6 eV; formation energies were 0.5 eV off for Schottky and Frenkel pairs, nearly all in halides, and a like calculation of neutral oxygen vacancies was 0.8 eV off."}}, "run_times": {"this_property": ["Our DFT code, r²SCAN single point (6 atoms, 72 k-points): 6 s on 4 vCPUs (Intel Xeon).", "Our DFT code, HSE06 single point with band energies (6 atoms, 144 k-points, bands at 4 k-points): 75 s on 16 vCPUs (Intel Xeon).", "Our DFT code, r²SCAN single point with band energies (6 atoms, 144 k-points, bands at 4 k-points): 6 s on 4 vCPUs (Intel Xeon).", "Our DFT code, r²SCAN DFPT Γ-point phonons, permittivity and Born charges with their ground state (6 atoms, 243 k-points, 576-point k-mesh for the density and further k-points of its own for the field's response): 56 s on 16 vCPUs (Intel Xeon).", "pydefect, finite-size charge corrections, 5 runs: 1 to 3 s each on 4 vCPUs (AMD EPYC), summing to 9 s.", "Its runs, timed or not, include those on the perfect crystal, and any on an element, but not those behind its hull of competing phases."]}}